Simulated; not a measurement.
{"formula": "Bi2(SeO3)3", "space_group": "P2_1/c", "property": "surface energy and band edges", "of": {"face": "(0 0 1)", "termination": "O, with Se at 0.11 Å beneath it as cut"}, "method": {"name": "r²SCAN on a slab", "program": "dft"}, "notes": ["The cut breaks 3.1 Bi–O (2.56 Å) and 3.1 Se–O (1.72 Å) bonds per nm², for the two new faces together.", "The slab is bare and stoichiometric. A learned potential (PET-OMat) chose its cut and starting positions, from which r²SCAN relaxed it, with its middle held.", "The values leave out spin–orbit coupling.", "The remaining notes are on the crystal's structure and ground state.", "With spin–orbit coupling a gap in r²SCAN is usually too narrow, so it needn't be nearer the real one than the gap without."], "caution": "Some of these results are doubtful; see the notes after them.", "values": {"surface_energy_J_per_m2": null, "ionisation_energy_eV": null, "electron_affinity_eV": null}, "structure": {"cell": {"a": 13.543, "b": 4.735, "c": 15.402, "beta": 117.67}, "sites": [["Bi", "4e", 0.1534, 0.1377, 0.3439], ["Bi", "4e", 0.3313, 0.1332, 0.6887], ["Se", "4e", 0.0682, 0.7165, 0.1234], ["Se", "4e", 0.3293, 0.6224, 0.5185], ["Se", "4e", 0.4286, 0.5934, 0.8673], ["O", "4e", 0.0452, 0.6505, 0.7181], ["O", "4e", 0.057, 0.0506, 0.4326], ["O", "4e", 0.1567, 0.0551, 0.6827], ["O", "4e", 0.2131, 0.7039, 0.4109], ["O", "4e", 0.288, 0.6789, 0.6061], ["O", "4e", 0.2976, 0.0359, 0.293], ["O", "4e", 0.3179, 0.2377, 0.0102], ["O", "4e", 0.4127, 0.5573, 0.3395], ["O", "4e", 0.4892, 0.0337, 0.3003]], "relaxed_in": "r²SCAN", "starting_structure": "a measured one from the Crystallography Open Database", "slab": {"atoms": 112, "thickness_A": 27.3, "surface_cell": {"a": 4.74, "b": 13.54, "gamma": 90.0}}}, "ground_state": {"method": "r²SCAN", "program": "dft", "energy_above_hull_meV_per_atom": 0, "magnetic_order": "none"}, "notes_on_the_results": {"notes": ["More than 3.5 Å below the face, neighbouring atoms move 0.6 Å against each other as the slab relaxes, so it may no longer be a piece of this crystal. So its figures are unreliable, and none is given as a value.", "The remaining notes are on the crystal's structure and ground state.", "The ground state's band edges weren't searched for again with spin–orbit coupling, so its gap with that may be too wide.", "Without spin–orbit coupling, a wide gap in r²SCAN of an oxide of Bi is typically within about 10% of the measured edge of absorption."], "on_the_method": {"known_error": "None applies, since it gives no value."}}, "run_times": {"this_property": ["The learned potential PET-OMat, first guess at the structure, which DFT may not use (56 atoms): 11 s on 4 vCPUs (AMD EPYC).", "The learned potential PET-OMat, screening and relaxations of candidate slabs, 4 runs: from 3.0 min (at most 128 atoms, 1 face) to 12 min (at most 200 atoms, 6 faces) on 16 vCPUs (Intel Xeon), summing to 25 min.", "r²SCAN relaxation in a fixed cell, 6 runs (8 k-points, cell with vacuum): from 48 s (56 atoms, 7 steps) to 3.6 min (112 atoms, 8 steps) on 16 vCPUs (AMD EPYC), summing to 11 min.", "r²SCAN single point, 10 runs: from 12 s (56 atoms, 3 k-points, cell with vacuum) to 74 s (112 atoms, 10 k-points, cell with vacuum) on 16 vCPUs (AMD EPYC), summing to 6.0 min.", "r²SCAN single point (56 atoms, 3 k-points, cell with vacuum): 22 s on 4 vCPUs (AMD EPYC).", "r²SCAN single point with band energies, 5 runs: from 12 s (56 atoms, 8 k-points, bands at 1 k-point) to 2.2 min (112 atoms, 10 k-points, bands at 22 k-points, cell with vacuum) on 16 vCPUs (AMD EPYC), summing to 6.7 min.", "HSE06 single point with band energies (56 atoms, 8 k-points, bands at 5 k-points): 68 s on 32 vCPUs (AMD EPYC).", "HSE06 single point, 2 runs (56 atoms, 3 k-points, cell with vacuum): 9.8 to 18 min each on 16 vCPUs (AMD EPYC).", "Together these used 21 vCPU-hours.", "These runs were for 3 cuts of its faces together."]}}